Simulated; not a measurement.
{"formula": "KN3", "space_group": "I4/mcm", "property": "relaxed structure and ground state", "method": {"name": "PBEsol", "program": "dft", "in_general": "The crystal is relaxed with density functional theory in a plane-wave PAW code, using PBEsol, a GGA functional, with spin. DFT starts from a learned potential's guess (PET-MAD or PET-OMat) where that lies near the starting structure, and from the starting structure too where the guess goes far. A few collinear magnetic orders are tried wherever a moment survives, and the relaxation keeps the starting symmetry unless such an order lowers it. All this is at 0 K, for perfectly ordered crystals, without zero-point energy, spin–orbit coupling, a Hubbard U or long-range dispersion forces."}, "values": {"volume_Å3_per_atom": 16.19, "density_g_per_cm3": 2.08, "formation_energy_eV_per_atom": -0.212, "band_gap_eV": 4.18, "least_direct_gap_eV": 4.18, "magnetic_order": "none"}, "structure": {"cell": {"a": 6.065, "c": 7.044}, "sites": [["K", "4a", 0, 0, 0.25], ["N", "4d", 0, 0.5, 0], ["N", "8h", 0.1377, 0.6377, 0]], "relaxed_in": "PBEsol", "starting_structure": "a measured one from the Crystallography Open Database", "before_relaxation": {"space_group": "I4/mcm", "cell": {"a": 6.094, "c": 7.056}, "sites": [["K", "4a", 0, 0, 0.25], ["N", "4d", 0, 0.5, 0], ["N", "8h", 0.133, 0.633, 0]]}}, "measured": ["Measured at an unlisted temperature: a = 6.094 Å and c = 7.056 Å (Frevel, Journal of the American Chemical Society, 1936; COD 1010391). Cells that old were often given in kX units, and so may be 0.2% too short. The relaxed volume is 1.1% smaller. In the measured cell, the relaxed fractional coordinates put every atom within 0.05 Å of its measured place."], "notes_on_the_results": {"notes": ["Relaxed KN₃: space group I4/mcm, 8 atoms in the primitive cell, 16.19 Å³ per atom, 2.08 g/cm³", "Neighbours: K has 8 N at 2.94 Å [KN₈ square antiprism; 8 more N at 3.51 Å]. N1 has 2 N at 1.18 Å (180° apart). N2 has 1 N at 1.18 Å and 4 K at 2.94 Å. The shortest K–K distance is 3.52 Å.", "Formation energy: −0.212 eV per atom, from bcc K (space group Im-3m) and N₂ molecules.", "Magnetism: no moments survive from a start with parallel spins.", "Band gap (PBEsol): 4.18 eV, direct, at the zone-boundary point k = (0, 0, 1). Here k is in the reciprocal axes of the conventional cell."]}, "run_times": {"this_calculation": ["PBEsol single point, 2 runs (8 atoms): 2 s (7×7×7 k-mesh) and 5 s (4×4×4 k-mesh, spin-polarised) on 4 vCPUs (AMD EPYC).", "PBEsol relaxation (8 atoms, 4×4×4 k-mesh, 5 steps): 4 s on 4 vCPUs (AMD EPYC).", "PBEsol single point with band energies, 2 runs (8 atoms, 4×4×4 k-mesh): 1 s (bands at 8 k-points) and 2 s (bands at 57 k-points) on 4 vCPUs (AMD EPYC).", "Together these used 56 vCPU-seconds."]}}